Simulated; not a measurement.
{"step": "cyclo[C(CH2CH3)(Si)CHCHCHCH]* → (EtCp)* + Si*", "abbreviations": {"EtCp": "ethylcyclopentadienyl, C7H9"}, "face": "NiSi(010)", "about": "Part of a network of reactions for the thermal atomic layer deposition of NiSi on itself. The slab was cut from the crystal at rev-vdW-DF2's lattice (a = 5.156, b = 3.364, c = 5.600 Å), and is 6.7 Å thick, with its lowest 40% of atoms held and Ni and Si outermost. In rev-vdW-DF2 its surface energy is 16% above that of the lowest face that was tried, (111), at chemical potentials midway between those of the film's equilibria with its two neighbouring solids. In rev-vdW-DF2's tests of this slab with Cl, CO and an adatom, a finer k-mesh than the energies' moved an energy of adsorption by up to 0.01 eV (0.9%), a wider cell (where the site was the same) by 0.05 eV (3.9%), and more held layers by 0.03 eV (2.3%), where the percentages are of those energies' mean size. Large adsorbates in the wide cell also shift the top atoms sideways, by up to 0.5 Å, which those tests don't cover. ", "method": "Plane-wave PAW DFT in our DFT code. rev-vdW-DF2 made the structures and vibrations, from starts that learned potentials proposed, and r²SCAN+rVV10, optB88-vdW and RPBE are single points on those structures. optB88-vdW is close kin to rev-vdW-DF2, so their agreement shows little, and RPBE has no dispersion, so it binds large fragments too weakly. A star marks what is adsorbed. Each fragment is alone in its cell on a clean face, where a film that grows is crowded and rough. Energies are electronic, with no zero-point energy unless they say so. The slab is Ni40Si40, with its lowest 32 atoms held, in a cell of 1.16 nm² by 25 Å, with a dipole correction. Its k-mesh is 2×2 shifted for structures and 3×3 shifted for energies, which are extrapolated from a Gaussian smearing of 0.2 eV. Each energy had a search for lower electronic states. rev-vdW-DF2's also tested for a magnet, and the other methods have spin only where it found one. Wavenumbers are with the slab held still, so by the reduced mass the stretch of a bond to one of its atoms is too low, by up to about half where that atom is much the lighter. Reactants and products are each at their lowest found, and apart, from runs that aren't among those timed here. Atoms count as bonded within 1.22 times the sum of their covalent radii plus 0.1 Å, and hollows of different stacking aren't told apart.", "search": "The learned potential PET-MAD began 18 scans and 40 guesses with the bonds half made, and refined the lowest, which it also tried at 24 other places. Another learned potential climbed from 32 copies of the lowest tops. DFT tried 1 of the lowest paths, and a lower one may exist. Moves between sites and conformers are taken to be faster than the step. One calculator jumped between all these structures, which is the likely cause of any warning on its trajectory's energy.", "known_errors": ["Against 15 barriers of small molecules on Ru, Rh, Ir and NiAl, derived from measurements (three are those of functionals that match molecular beams, one of them RPBE), the mean absolute error was 0.41 eV (46% of the mean size) in rev-vdW-DF2, 0.50 (55%) in r²SCAN+rVV10, 0.35 (39%) in optB88-vdW and 0.16 (18%) in RPBE. On average rev-vdW-DF2 put the 7 from the gas 0.56 eV (77%) too low, the 5 splittings on the surface 0.29 eV (31%) too low and the 3 recombinations 0.28 eV (22%) too high. In rev-vdW-DF2, 29 differences between them of over 0.2 eV (0.87 on average) were 58% off, and 86% had the right sign. So rev-vdW-DF2 missed our pass mark (0.2 eV and 25%, with differences under 50% off and 85% right in sign). RPBE met it. Trends between faces are barely tested. No measured case had a halogen, a precursor or a large ligand, or was on Mo or a silicide.", "A random 162 steps were searched again on PET-MAD alone, about three times as hard and from another seed. In rev-vdW-DF2 its top was over 0.1 eV lower (about 14% of a typical barrier) in 24, and that much higher in 11. Only 10 of the lower ones were converged saddles that lead to the products, and those were at most 0.5 eV lower.", "As a test of the program alone, VASP made r²SCAN+rVV10 single points on the same structures for 1099 steps of smaller fragments without spin. Its barriers differed from our DFT code's by a mean 0.004 eV (0.6% of their mean size), and by at most 0.03."], "outcome": "The top is a saddle that was converged on DFT's forces, with a negative curvature along its mode. DFT relaxations from its two sides gave the structures before and after it. Those could stop at 0.05 eV/Å, so either may be a shelf and no true minimum.", "top_above_the_reactants_eV": {"rev-vdW-DF2": 0.53, "r²SCAN+rVV10": 0.66, "optB88-vdW": 0.51, "RPBE": 0.44, "range": "0.22 eV, 41% of their mean size (0.15 eV without RPBE)"}, "reaction_energy_eV": {"rev-vdW-DF2": -0.48, "r²SCAN+rVV10": -0.53, "optB88-vdW": -0.44, "RPBE": -0.47, "range": "0.09 eV, 19% of their mean size (0.09 eV without RPBE)", "signs": "agree"}, "rates": {"about": "By transition-state theory, at kT/h over the highest in free energy of the top and the two sides, with no tunnelling, diffusion or count of equivalent paths. Where two fragments meet, a constant is per site, and is to be multiplied by both coverages. The adsorbate's atoms vibrate harmonically on a rigid slab, with imaginary modes and those under 50 cm⁻¹ raised to that, which understates the entropy of what is loosely bound.", "°C": [200, 300, 400], "forward": {"rev-vdW-DF2_zero_point_change_to_the_top_eV": -0.05, "rev-vdW-DF2_prefactor_over_the_top_at_300_°C_per_s": "2.3e+13", "log10_rate_constant_per_s": {"rev-vdW-DF2": [8.2, 9.1, 9.8], "r²SCAN+rVV10": [6.8, 8.0, 8.9], "optB88-vdW": [8.4, 9.3, 10.0], "RPBE": [9.1, 9.9, 10.5], "range": [2.3, 1.9, 1.6], "range_without_RPBE": [1.6, 1.3, 1.1]}}, "backward": {"rev-vdW-DF2_zero_point_change_to_the_top_eV": -0.04, "rev-vdW-DF2_prefactor_over_the_top_at_300_°C_per_s": "3.9e+13", "log10_rate_constant_per_s": {"rev-vdW-DF2": [3.2, 5.1, 6.4], "r²SCAN+rVV10": [1.3, 3.5, 5.0], "optB88-vdW": [3.9, 5.6, 6.9], "RPBE": [4.3, 6.0, 7.1], "range": [3.0, 2.5, 2.1], "range_without_RPBE": [2.6, 2.1, 1.9]}}}, "in_rev-vdW-DF2": {"apart": {"cyclo[C(CH2CH3)(Si)CHCHCHCH]*": "Si to 2 Ni and 2 Si; C to 1 Si (×2); C to 1 Ni (×2)", "(EtCp)*": "C to 1 Si (×3); C to 1 Ni (×2)", "Si*": "Si to 2 Ni and 3 Si"}, "along_the_path": {"before": {"eV_against_the_top_on_the_structures_mesh": -0.52, "parting_C8–Si9_Å": 2.0, "bonded": "Si to 2 Ni and 2 Si; C to 1 Si (×2); C to 1 Ni (×2)"}, "top": {"eV_against_the_top_on_the_structures_mesh": 0.0, "parting_C8–Si9_Å": 2.71, "bonded": "Si to 2 Ni and 3 Si; C to 1 Si (×2); C to 1 Ni"}, "after": {"eV_against_the_top_on_the_structures_mesh": -0.42, "parting_C8–Si9_Å": 3.69, "bonded": "Si to 3 Ni and 3 Si; C to 1 Si (×2); C to 1 Ni"}}, "at_the_top": {"bonds_to_the_slab_Å": {"Si9–Ni(s)": [2.23, 2.78], "Si9–Si(s)": [2.32, 2.8, 2.87], "C10–Si(s)": [1.98], "C12–Si(s)": [1.93], "C14–Ni(s)": [2.2]}, "own_bonds_Å": {"C1–C5": 1.53, "C5–C8": 1.52, "C8–C10": 1.5, "C10–C12": 1.54, "C12–C14": 1.52, "C8–C16": 1.41, "C14–C16": 1.41}, "bader_charge_e": -0.9, "bader_charges_e": {"C1": 0.02, "C5": 0.06, "C8": -0.11, "Si9": 0.26, "C10": -0.54, "C12": -0.57, "C14": -0.14, "C16": -0.03}, "work_function_eV": {"clean": 5.01, "with_it": 4.12}, "d_band_centre_of_the_bonded_atoms_when_clean_eV": -1.94, "largest_move_of_a_slab_atom_Å": 0.26, "wavenumbers_cm-1": "195i 60 87 104 127 160 182 208 233 263 292 330 370 423 561 588 623 644 747 765 844 871 876 935 971 980 1015 1031 1038 1048 1121 1164 1198 1227 1249 1298 1352 1367 1390 1413 1440 1446 2864 2894 2938 2940 2984 3002 3014 3029 3082", "structure_Å": "C1 0.00 0.00 3.75; H2 -0.37 0.62 2.93; H3 -0.39 -1.02 3.60; H4 -0.43 0.39 4.69; C5 1.53 0.01 3.83; H6 1.82 -0.61 4.71; H7 1.89 1.03 4.05; C8 2.28 -0.56 2.65; Si9 1.60 1.57 1.13; C10 1.82 -1.76 1.87; H11 0.90 -2.24 2.24; C12 3.02 -2.72 1.81; H13 2.95 -3.52 2.57; C14 4.19 -1.77 2.06; H15 5.18 -2.14 2.34; C16 3.69 -0.57 2.59; H17 4.32 0.22 3.01; Ni(s) 2.14 0.72 -1.47; Si(s) 3.65 1.76 0.04; Si(s) 1.40 4.21 0.03; Si(s) 1.26 -1.02 0.13; Ni(s) -0.13 0.80 -0.04; Si(s) 3.52 -3.35 0.05; Ni(s) 5.09 -1.61 0.06"}}, "run_times": ["a search for a fragment's poses with the learned potential PET-MAD (97 atoms): 830 s on 16 vCPUs (AMD EPYC).", "a search for a step's saddles with the learned potential PET-MAD (97 atoms): 979 s on 16 vCPUs (AMD EPYC).", "rev-vdW-DF2 search for a saddle and its ends in our DFT code, with the learned potential PET-MAD choosing the steps (97 atoms): 513 s on 16 vCPUs (AMD EPYC).", "rev-vdW-DF2 relaxation of a slab in our DFT code (80 atoms): 40 s on 16 vCPUs (Intel Xeon).", "rev-vdW-DF2 single point on a slab in our DFT code, with a search for lower electronic states, 3 runs (80 to 97 atoms): 38 to 950 s each on 16 vCPUs (Intel Xeon).", "r²SCAN+rVV10 single point on a slab in our DFT code, with a search for lower electronic states, 2 runs (80 to 97 atoms): 307 to 477 s each on 16 vCPUs (Intel Xeon).", "optB88-vdW single point on a slab in our DFT code, with a search for lower electronic states, 2 runs (80 to 97 atoms): 35 to 62 s each on 16 vCPUs (AMD EPYC, Intel Xeon).", "RPBE single point on a slab in our DFT code, with a search for lower electronic states, 2 runs (80 to 97 atoms): 28 to 94 s each on 16 vCPUs (AMD EPYC, Intel Xeon).", "searches for saddles and their ends with a learned potential, and not DFT (97 atoms): 28 s on one shared H100.", "rev-vdW-DF2 force constants of an adsorbate by finite differences in our DFT code, 3 runs (97 atoms): 968 to 2,138 s each on 16 vCPUs (Intel Xeon)."]}